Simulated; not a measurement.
{"property": "core-level binding energies and their shifts (XPS)", "surface": "bare NiAl(110)", "species": "F (fluorine atom), adsorbed whole. It is bonded to 1 Al of the surface.", "structure_from": "r²SCAN+rVV10 in our DFT code relaxed it, after a search with a learned potential. It's the lowest structure found in which the adsorbate stays whole, and its reactions, which may lead lower, weren't searched for. In that functional it lies at -4.66 eV from the clean slab and the free adsorbate.", "series": ["Core levels after adsorption of single atoms on bare NiAl(110), changing the element", "Core levels after adsorption of the radicals CH3, NH2, OH and F on bare NiAl(110), changing the element", "Core levels after adsorption of F on bare silicides and aluminides, changing the compound"], "slab": "The slab was cut from the bulk crystal, with 4 atomic layers. The lowest 2 are held at the bulk's places. Here its cell has 32 Ni, 32 Al and F in all, on 0.92 nm², which makes 1.08 of the added species per nm².", "definition": "A binding energy is the energy that takes one electron out of that atom's core shell, with the other electrons relaxed and the nuclei held, as in the main line of an X-ray photoelectron spectrum (XPS). It counts from the Fermi level. For a shift from a gas, the clean face's work function is added. A shift is this line less the other, so that a positive one is a higher binding energy. Its initial-state part is the change in the depth of the shell's Kohn–Sham level without a hole, and its final-state part is the rest, which is negative where the hole is better screened. Satellites, multiplets and vibrations are left out.", "method": "Plane-wave PAW DFT in VASP 6.6.1, in r²SCAN, RPBE and PBEsol, all on that one structure, with a cutoff of 450 eV, real-space projectors, Gaussian smearing of 0.15 eV, a Γ-centred 3×3 mesh, and the Coulomb kernel cut off across the vacuum. The PAW files are Ni, Al_GW and F. Each energy is the difference of two self-consistent total energies, with and without the hole (ΔSCF). The hole is spherical and has no spin, and the rest of the core is frozen. The runs have no spin. The electron goes to the Fermi level. Our own classical correction, for a charge and its mirror image with the calculated dipole, takes out the repulsion of the hole's periodic images. Charges are Bader's, from critic2, and count the hole's own. They're only a rough guide to a shift, since a hole makes its atom's basin swell, and the border between two atoms of one element moves easily. So a species' gain of Bader electrons overstates what the hole draws from the slab, most of all where its atom is bonded to the surface. A bond here is a distance within about 0.4 Å of the sum of two covalent radii.", "scale": "The calculation gives only differences, so each functional is made to match one measured line of each element, which no shift depends on: F 1s at 694.31 eV in HF gas (as given by Beach, 1985); Al 2p3/2 at 72.7 eV from the Fermi level in aluminium (as given by Preobrajenski et al., 2021); Ni 2p3/2 at 852.8 eV from the Fermi level in NiAl (as given by Hsu et al., 1988).", "known_errors": "Our lab check was on faces of metals, clean and with atoms or small molecules. r²SCAN missed 19 measured shifts of the substrate's own top atoms by 0.07 eV on average, or 20% of their mean size (RPBE by 0.06 eV and PBEsol by 0.06 eV), and by 0.1 at most, and had the right sign in 15 of the 15 of 0.2 eV or more. It missed 34 binding energies by 0.20 eV on average, or 0.05% (RPBE by 0.26 eV and PBEsol by 0.27 eV), and by 0.7 at most. In a change of those from one species or surface to another it missed by 0.29 eV, or 23% of the changes' mean size. That met our own marks. It had no case like this one, with such a species on this sort of substrate, so these values' errors may be larger. The scale of Al is set in a metallic crystal, and carries over to other materials less well. On such scales r²SCAN's binding energies of gases were off from measurements by -0.1 to +0.1 eV for Sn, -1.2 to -0.3 eV for Ti, -1.1 to -0.3 eV for Cr, +0.3 to +0.4 eV for Fe and +0.2 to +0.9 eV for Co (at most 0.3%), and no other element was tested. A distance between such a line and another element's has that error too, and shifts between like compounds should be surer. On the molecules by which we chose the PAW files, r²SCAN's shifts differed on average from those of all-electron PySCF, whose whole core relaxes, by 0.03 eV for F (3%; 8 molecules; 0.01 eV in the final-state part alone), 0.15 eV for Al (6%; 6 molecules; 0.09 eV in the final-state part alone) and 0.08 eV for Ni (8%; 3 molecules; 0.23 eV in the final-state part alone). In tests on Al, Cu or Ru, a line moved by 0.02 eV on average and 0.07 at most with the holes twice as far apart, at the same coverage (6 holes, in PBEsol); by 0.01 eV on average and 0.02 at most with a finer k-mesh (6 holes, in PBEsol); by 0.04 eV on average and 0.14 at most with a cutoff of 600 eV and exact projectors (6 holes, in r²SCAN). At the top of a tall species the holes' distance moved one by 0.11 eV. No thicker slab of a metal was tested. No shift of a surface species from a free molecule was checked against measurements, and such a one also has the error of the face's vacuum level. The lines are for this coverage, and include the field of the species in the other cells. In three PBEsol tests outside metals, a quarter of the coverage moved a line by 0.14 to 0.37 eV, or 14 to 27% of the species' change to the vacuum level. A line also depends on its structure: bonds 0.02 Å shorter moved one molecule's Hf 4f by 0.22 eV.", "substrate": {"about": "Its own lines are of a hole in a supercell of 128 atoms of the bulk crystal, at the slab's calculated lattice. The scales' crystals have lattices of their own, so even a pure metal's line can differ a little from the one that sets its scale.", "binding_energy_eV": {"Ni 2p3/2": {"r²SCAN": 852.87, "RPBE": 852.87, "PBEsol": 852.87}, "Al 2p3/2": {"r²SCAN": 72.42, "RPBE": 72.48, "PBEsol": 72.46}}, "clean_face's_work_function_eV": {"r²SCAN": 4.83, "RPBE": 4.62, "PBEsol": 4.81}, "work_function_with_the_species_in_r²SCAN_eV": 5.33}, "lines": [{"line": "F 1s", "atom": "F1", "which_is": "F, bonded to Al of the surface", "atoms_like_it_with_itself": 1, "bond_lengths_ang": {"surface Al": [1.68]}, "height_over_the_clean_face's_outermost_heavy_atom_ang": 1.9, "binding_energy_eV": {"r²SCAN": 683.21, "RPBE": 683.25, "PBEsol": 683.32}, "shifts": [{"from": "free HF's F bonded to H", "eV": {"r²SCAN": -6.27, "RPBE": -6.44, "PBEsol": -6.17}, "initial-state_part_in_r²SCAN_eV": -1.62, "final-state_part_in_r²SCAN_eV": -4.65}], "in_r²SCAN": {"bader_charge_without_and_with_the_hole_e": [-0.87, -0.07], "species'_gain_of_bader_electrons_with_the_hole": 0.21, "correction_for_the_hole's_images_already_included_eV": -0.04}}, {"line": "Al 2p3/2", "atom": "Al2", "which_is": "surface Al bonded to 6 Ni and 2 Al, and to F of the species", "atoms_like_it_with_itself": 1, "bond_lengths_ang": {"Ni": [2.55, 2.55, 2.55, 2.55, 2.71, 2.71], "Al": [2.9, 2.9], "species F": [1.68]}, "height_over_the_clean_face's_outermost_heavy_atom_ang": 0.3, "binding_energy_eV": {"r²SCAN": 72.59, "RPBE": 72.65, "PBEsol": 72.61}, "shifts": [{"from": "the substrate's own line", "eV": {"r²SCAN": 0.17, "RPBE": 0.17, "PBEsol": 0.16}, "initial-state_part_in_r²SCAN_eV": 0.04, "final-state_part_in_r²SCAN_eV": 0.13}], "in_r²SCAN": {"bader_charge_without_and_with_the_hole_e": [1.91, 0.73], "correction_for_the_hole's_images_already_included_eV": 0.0}}], "agreement_of_the_functionals": {"shifts_whose_sign_they_agree_on": 2, "shifts_whose_sign_they_disagree_on": 0, "their_mean_span": "0.14 eV, or 4% of the shifts' mean size"}, "clean_face's_top_atoms'_binding_energies_in_r²SCAN_eV": ["Al bonded to 6 Ni and 4 Al, 0.0 Å deep: 72.25", "Al bonded to 8 Ni and 6 Al, 2.1 Å deep: 72.27"], "structure": {"about": "In Å, with z along the outward normal. The atoms with lines are numbered, and the rest of the species and the slab's nearest atoms follow.", "cell_ang": [[11.43, 0.0, 0.0], [-5.715, 8.082, 0.0], [0.0, 0.0, 19.0]], "atoms": ["F1 0.00 0.00 0.00", "Al2 0.00 0.01 -1.68", "Ni 1.48 -2.01 -2.15", "Ni -1.47 2.04 -2.15", "Ni 1.47 2.04 -2.15", "Ni -1.47 -2.02 -2.15", "Ni -1.40 0.01 -3.99", "Ni 1.41 0.01 -3.99", "Al 2.90 0.01 -1.93", "Al -2.89 0.01 -1.93", "Al 0.00 2.04 -4.02", "Al 0.01 -2.01 -4.02"]}, "run_times": ["the ground state of a slab in VASP, in PBEsol and then RPBE and then r²SCAN (65 atoms): 666 s on 16 vCPUs (Intel Xeon).", "a core hole of a slab in VASP, in PBEsol and then RPBE and then r²SCAN, 2 runs (65 atoms): 803 to 883 s each on 16 vCPUs (AMD EPYC)."]}